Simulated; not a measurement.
{"formula": "CoSn", "space_group": "P6_3/mmc", "property": "Bader charges", "method": {"name": "r²SCAN, with Bader's analysis of the density", "program": "our DFT code", "known_error": "In our tests on over 100 crystals, our DFT code's and VASP's mean charges of an element differed by 0.01 e in the median, and by about 0.3 e at most, in perchlorates, where our DFT code's match a calculation with all the electrons."}, "notes": ["A Bader charge is not an oxidation state: in a salt it's usually smaller, and in an alloy it also counts how the atoms share the space.", "Our own script averages the atoms' charges, and gives any maximum of the density on a bond between two like atoms of a non-metal or metalloid to those atoms.", "Electrons between the atoms, as in an electride, count as an atom's unless the density has a maximum there.", "The values leave out spin–orbit coupling.", "The remaining notes are on the crystal's structure and ground state.", "r²SCAN puts the magnetic metals Cr, Fe and Co too low in energy beside many of their compounds, so one that has been made can seem unstable, most of all where that element is among its competing phases. r²SCAN puts grey tin, the reference for Sn, about 0.1 eV per atom too far below white tin, the metal (against the real difference in Mehl et al., arXiv:2010.07168). So a metal's formation energy can be about 0.1 eV too high for each Sn atom, as our fit to measured intermetallics also finds, with a wide scatter. That changes its energy above the hull only where elemental Sn is a competing phase.", "r²SCAN can give a metal moments that are too large, or that the real one lacks, and can choose the wrong order."], "caution": "The crystal's structure or ground state is in some doubt; see the notes after the results.", "values": {"mean_charges_e": {"Co": -0.31, "Sn": 0.31}, "mean_basin_volumes_Å3": {"Co": 14.1, "Sn": 20.5}}, "structure": {"cell": {"a": 4.069, "c": 4.827}, "sites": [["Co", "2a", 0, 0, 0], ["Sn", "2c", "1/3", "2/3", 0.25]], "relaxed_in": "r²SCAN", "starting_structure": "a calculated one from the Alexandria database"}, "ground_state": {"method": "r²SCAN", "program": "our DFT code", "energy_above_hull_meV_per_atom": 86, "magnetic_order": "antiferromagnetic", "kind_of_order_is_decided_in_this_method": false}, "notes_on_the_results": {"notes": ["The remaining notes are on the crystal's structure and ground state.", "Another structure of this formula, one from the Materials Project in space group P6/mmm, lies 21 meV per atom below the crystal.", "The magnetic order is undecided, since the lowest states are too close to rank with confidence.", "In its magnetic order, a distortion shifts atoms by up to 0.03 Å, which is averaged out in the structure that is given."]}, "run_times": {"this_property": ["Our DFT code, r²SCAN single point with Bader charges (16 atoms, 896 k-points, spin-polarised): 2.6 min on 16 vCPUs (Intel Xeon)."]}}